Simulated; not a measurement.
{"formula": "RbLiPb2I6", "space_group": "R3", "property": "relaxed structure and formation energy", "method": {"name": "r²SCAN+rVV10", "program": "dft"}, "notes": ["A learned potential took the relaxation's first steps, and DFT finished it. No distortion of lower symmetry was looked for, except any that an order of spins or orbitals brings, so the crystal may be unstable against one.", "The values with spin–orbit coupling rest on a further run, with no atom moved. All the others leave it out. In our tests on four compounds of Pb, formation energies lay 0.12 eV per atom below measured enthalpies on average without the coupling, and 0.03 below with it.", "The hull is built from a list of measured and predicted phases of these elements, in the same method. Most of those were relaxed by a learned potential and then loosely by DFT, which in a few left the potential's cell as it was.", "Without spin–orbit coupling, which lowers free atoms of Tl, Pb, Bi and Po, the cohesive energy is too high.", "A label such as Pb1 counts that element's sites, in the structure's order.", "The formation energy is relative to bcc Rb, bcc Li, fcc Pb and solid I₂.", "Our list of phases has no other structure of this formula, so none was compared.", "Without spin–orbit coupling, the gap in r²SCAN+rVV10 of a halide of Tl or Pb is typically about 10% too narrow.", "With spin–orbit coupling a gap in r²SCAN+rVV10 is usually too narrow, so it needn't be nearer the real one than the gap without."], "values": {"formation_energy_eV_per_atom": -1.008, "energy_above_hull_meV_per_atom": 60, "cohesive_energy_eV_per_atom": 2.75, "band_gap_eV": 2.57, "gap_is_direct": false, "least_direct_gap_eV": 2.63, "density_g_per_cm3": 4.99, "volume_Å3_per_atom": 42.2, "magnetic_order": "none", "formation_energy_with_spin_orbit_eV_per_atom": -0.952, "band_gap_with_spin_orbit_eV": 1.55, "least_direct_gap_with_spin_orbit_eV": 1.6, "dimensions_of_bonding": 3, "is_polar": true, "nearest_neighbours_Å": {"Li–I": 3.0, "Pb–I": 3.15, "Rb–I": 3.49}, "neighbours": {"Rb": "6 I (3 at 3.49 and 3 at 3.68 Å) [RbI₆ octahedron, angles 81 to 105°]", "Li": "6 I (3 at 3.00 and 3 at 3.11 Å) [LiI₆ octahedron, angles 85 to 95°]", "Pb1": "6 I (3 at 3.18 and 3 at 3.29 Å) [PbI₆ octahedron, angles 77 to 98°]", "Pb2": "6 I (3 at 3.15 and 3 at 3.29 Å) [PbI₆ octahedron, angles 80 to 95°]", "I1": "1 Li at 3.11 Å, 2 Pb at 3.18 and 3.29 Å and 1 Rb at 3.68 Å", "I2": "1 Li at 3.00 Å, 2 Pb at 3.15 and 3.29 Å and 1 Rb at 3.49 Å"}, "lowest_mixture_of_other_formulas": [{"formula": "RbPbI3", "space_group": "Pnma", "share_of_atoms": 0.5, "formation_energy_eV_per_atom": -1.152, "structure_is_from": "the Materials Project"}, {"formula": "PbI2", "space_group": "P6_3mc", "share_of_atoms": 0.3, "formation_energy_eV_per_atom": -0.732, "structure_is_from": "the Materials Project"}, {"formula": "LiI", "space_group": "Fm-3m", "share_of_atoms": 0.2, "formation_energy_eV_per_atom": -1.365, "structure_is_from": "the Materials Project"}], "energy_above_that_mixture_meV_per_atom": 60}, "structure": {"cell": {"a": 8.129, "c": 22.121}, "sites": [["Rb", "3a", 0, 0, 0], ["Li", "3a", 0, 0, 0.4793], ["Pb", "3a", 0, 0, 0.2929], ["Pb", "3a", 0, 0, 0.8075], ["I", "9b", 0.0116, 0.3471, 0.2225], ["I", "9b", 0.0204, 0.6167, 0.0629]], "relaxed_in": "r²SCAN+rVV10", "before_relaxation": {"source": "a calculated one from the Alexandria database", "space_group": "R3", "cell": {"a": 8.289, "c": 22.484}, "sites": [["Rb", "3a", 0, 0, 0], ["Li", "3a", 0, 0, 0.4709], ["Pb", "3a", 0, 0, 0.2879], ["Pb", "3a", 0, 0, 0.8029], ["I", "9b", 0.0013, 0.3382, 0.2181], ["I", "9b", 0.0232, 0.6124, 0.0595]]}}, "notes_on_the_results": {"notes": ["Through its 6 I, Li shares a face with 1 Pb, edges with 3 Pb, and corners with 3 Pb. Through its 6 I, Pb1 shares a face with 1 Li, and corners with 3 Li and 6 Pb (Pb–I–Pb 126 to 147°). Through its 6 I, Pb2 shares edges with 3 Li, and corners with 6 Pb (Pb–I–Pb 126 to 147°). That count leaves out Rb.", "No moments survive from a start with parallel spins.", "The band gap is indirect, from Γ to a point near k = (0.13, −0.12, 0.45). At their nearest, the two edges' k-points lie 0.17 Å⁻¹ apart. The least direct gap lies at a point near k = (0, 0, 0.23). Here k is in the reciprocal axes of the conventional cell."], "on_the_method": {"known_error": "On compounds with a large volume per atom in our tests, it missed measured formation enthalpies by 0.06 eV per atom and volumes by 1.7% on average. Its competing phases and elements may have used any of our builds. Put on one zero, their energies agreed within 0.13 meV per atom in nine of ten, but about one magnetic run in fifty ended in another state."}}, "run_times": {"relaxation_and_ground_state": ["The learned potential PET-MAD, first guess at the structure, which DFT may not use (10 atoms): 14 s on 4 vCPUs (AMD EPYC).", "r²SCAN+rVV10 single point, 2 runs (10 atoms): 11 s (16 k-points) and 38 s (25 k-points, spin-polarised) on 4 vCPUs (Intel Xeon).", "r²SCAN+rVV10 relaxation (10 atoms, 25 k-points, 7 steps): 46 s on 4 vCPUs (Intel Xeon).", "r²SCAN+rVV10 relaxation (10 atoms, 98 k-points, 2 steps): 7 s on 16 vCPUs (Intel Xeon).", "r²SCAN+rVV10 single point with band energies, 2 runs (10 atoms, 25 k-points): 13 s (bands at 32 k-points) and 14 s (bands at 44 k-points) on 16 vCPUs (Intel Xeon).", "r²SCAN+rVV10 single point with band energies, 2 runs (10 atoms, 25 k-points): 20 s (bands at 7 k-points) and 52 s (bands at 22 k-points) on 4 vCPUs (Intel Xeon).", "r²SCAN+rVV10+SOC single point with band energies, 2 runs (10 atoms, 16 k-points): 18 s (bands at 11 k-points) and 23 s (with a search for the band edges over many further k-points) on 16 vCPUs (Intel Xeon).", "Together these used 32 vCPU-minutes."]}}